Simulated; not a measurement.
{"formula": "C12H12ErNaO12", "space_group": "C222_1", "property": "band gap", "method": {"name": "HSE06, without phonons or spin–orbit coupling", "program": "our DFT code", "known_error": "In our tests on six semiconductors with 4f electrons in the core, HSE06's gap was narrower than the measured one, mostly an edge of absorption, by 0.35 eV on average and by up to 0.6."}, "notes": ["Real 4f levels can lie within the gap, and absorb light below it.", "Coordinates of k are in the reciprocal axes of the conventional cell.", "The remaining notes are on the crystal's structure and ground state.", "Er is calculated as trivalent, with its 4f electrons held in the core, so their moment and levels are left out. Its PAW file is pslibrary's, regenerated with an added f projector that was set by agreement with VASP."], "values": {"band_gap_eV": 3.76, "gap_type": "direct", "valence_top_at": "zone-boundary point k = (0, 1, 0)", "conduction_bottom_at": "zone-boundary point k = (0, 1, 0)", "least_direct_gap_eV": 3.76}, "structure": {"cell": {"a": 6.766, "b": 30.216, "c": 7.345}, "sites": [["Na", "4b", 0, 0.1425, 0.25], ["Er", "4b", 0, 0.6959, 0.25], ["H", "8c", 0.1208, 0.1036, 0.5956], ["H", "8c", 0.108, 0.0981, 0.9121], ["H", "8c", 0.1096, 0.3501, 0.387], ["H", "8c", 0.1837, 0.0524, 0.2435], ["H", "8c", 0.1838, 0.0299, 0.7612], ["H", "8c", 0.2234, 0.2923, 0.2288], ["C", "4b", 0, 0.4158, 0.25], ["C", "4b", 0, 0.4651, 0.25], ["C", "4b", 0, 0.5571, 0.25], ["C", "4b", 0, 0.6061, 0.25], ["C", "8c", 0.0919, 0.2872, 0.3126], ["C", "8c", 0.11, 0.2435, 0.4128], ["C", "8c", 0.1785, 0.4883, 0.2561], ["C", "8c", 0.179, 0.4659, 0.7458], ["O", "8c", 0.01, 0.1006, 0.5131], ["O", "8c", 0.0447, 0.2421, 0.5719], ["O", "8c", 0.0764, 0.321, 0.4462], ["O", "8c", 0.1595, 0.3954, 0.2854], ["O", "8c", 0.1617, 0.3727, 0.7565], ["O", "8c", 0.1859, 0.2109, 0.3307]], "relaxed_in": "r²SCAN+rVV10", "starting_structure": "a measured one from the Crystallography Open Database"}, "ground_state": {"method": "r²SCAN+rVV10", "program": "our DFT code", "energy_above_hull_meV_per_atom": 131, "band_gap_eV": 3.03, "magnetic_order_without_4f_moments": "none"}, "run_times": {"this_property": ["Our DFT code, HSE06 single point with band energies (76 atoms, 9 k-points, bands at 5 k-points): 7.9 min on 16 vCPUs (AMD EPYC)."]}}